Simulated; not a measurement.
{"formula": "SrCu11", "space_group": "I4_1/amd", "property": "Bader charges", "method": {"name": "r²SCAN, with Bader's analysis of the density", "program": "our DFT code", "known_error": "In our tests on over 100 crystals, our DFT code's and VASP's mean charges of an element differed by 0.01 e in the median, and by about 0.3 e at most, in perchlorates, where our DFT code's match a calculation with all the electrons."}, "notes": ["Sites are numbered by element in the order of the structure's list, and are given only where an element's atoms differ by 0.05 e or more.", "A Bader charge is not an oxidation state: in a salt it's usually smaller, and in an alloy it also counts how the atoms share the space.", "Our own script averages the atoms' charges, and gives any maximum of the density on a bond between two like atoms of a non-metal or metalloid to those atoms.", "Electrons between the atoms, as in an electride, count as an atom's unless the density has a maximum there."], "values": {"mean_charges_e": {"Sr": 1.38, "Cu": -0.13}, "charges_of_unlike_sites_e": {"Cu1": -0.03, "Cu2": -0.13, "Cu3": -0.13}, "mean_basin_volumes_Å3": {"Sr": 17.0, "Cu": 13.4}}, "structure": {"origin_choice": 2, "cell": {"a": 10.04, "c": 6.505}, "sites": [["Sr", "4a", 0, 0.75, 0.125], ["Cu", "4b", 0, 0.25, 0.375], ["Cu", "8d", 0, 0, 0.5], ["Cu", "32i", 0.1249, 0.0433, 0.1879]], "relaxed_in": "r²SCAN", "starting_structure": "a calculated one from the Alexandria database"}, "ground_state": {"method": "r²SCAN", "program": "our DFT code", "energy_above_hull_meV_per_atom": 22, "magnetic_order": "none"}, "run_times": {"this_property": ["Our DFT code, r²SCAN single point with Bader charges (24 atoms, 320 k-points): 45 s on 16 vCPUs (Intel Xeon)."]}}